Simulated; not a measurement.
{"formula": "Pd3RhTe6", "space_group": "R3", "property": "relaxed structure and formation energy", "method": {"name": "r²SCAN", "program": "dft", "known_error": "On compounds other than oxides and halides in our tests, it missed measured formation enthalpies by 0.06 eV per atom and volumes by 1.6% on average. Its competing phases and elements may have used any of our builds. Put on one zero, their energies agreed within 0.13 meV per atom in nine of ten, but about one magnetic run in fifty ended in another state."}, "notes": ["A learned potential took the relaxation's first steps, and DFT finished it. No distortion of lower symmetry was looked for, except any that an order of spins or orbitals brings, so the crystal may be unstable against one.", "The values with spin–orbit coupling rest on a further run, with no atom moved. All the others leave it out.", "The hull is built from a list of measured and predicted phases of these elements, in the same method. Most of those were relaxed by a learned potential and then loosely by DFT, which in a few left the potential's cell as it was.", "In our tests the cohesive energies of 22 transition metals missed by 0.4 eV per atom on average, and a compound carries its elements' errors in proportion.", "The states at the Fermi level are averaged over about 0.1 eV.", "A label such as Pd1 counts that element's sites, in the structure's order.", "The formation energy is relative to fcc Pd (ferromagnetic in r²SCAN, unlike the real metal; the moments lower that metal by about 10 meV per Pd atom), fcc Rh and trigonal Te.", "Our list of phases has no other structure of this formula, so none was compared."], "structure": {"cell": {"a": 6.941, "c": 17.623}, "sites": [["Pd", "3a", 0, 0, 0], ["Pd", "3a", 0, 0, 0.1968], ["Pd", "3a", 0, 0, 0.4969], ["Rh", "3a", 0, 0, 0.6954], ["Te", "9b", 0.0014, 0.6999, 0.5981], ["Te", "9b", 0.0277, 0.3545, 0.7629]], "relaxed_in": "r²SCAN", "before_relaxation": {"source": "a calculated one from the Alexandria database", "space_group": "R3", "cell": {"a": 7.05, "c": 17.234}, "sites": [["Pd", "3a", 0, 0, 0], ["Pd", "3a", 0, 0, 0.1977], ["Pd", "3a", 0, 0, 0.496], ["Rh", "3a", 0, 0, 0.6955], ["Te", "9b", 0.0019, 0.6981, 0.5982], ["Te", "9b", 0.0257, 0.3522, 0.7633]]}}, "values": {"formation_energy_eV_per_atom": -0.328, "energy_above_hull_meV_per_atom": 65, "cohesive_energy_eV_per_atom": 3.46, "band_gap_eV": 0.0, "states_at_fermi_level_per_eV_per_atom": 0.56, "unenhanced_sommerfeld_coefficient_mJ_per_K2_per_mol_of_atoms": 1.31, "density_g_per_cm3": 8.05, "volume_Å3_per_atom": 24.51, "magnetic_order": "none", "formation_energy_with_spin_orbit_eV_per_atom": -0.324, "band_gap_with_spin_orbit_eV": 0.0, "states_at_fermi_level_with_spin_orbit_per_eV_per_atom": 0.55, "dimensions_of_bonding": 3, "is_polar": true, "nearest_neighbours_Å": {"Rh–Te": 2.65, "Pd–Te": 2.71}, "neighbours": {"Pd1": "6 Te (3 at 2.71 and 3 at 2.73 Å) [PdTe₆ octahedron, angles 82 to 102°]", "Pd2": "6 Te (3 at 2.72 and 3 at 2.78 Å) [PdTe₆ octahedron, angles 84 to 102°]", "Pd3": "6 Te (3 at 2.71 and 3 at 2.75 Å) [PdTe₆ octahedron, angles 82 to 102°]", "Rh": "6 Te (3 at 2.65 and 3 at 2.70 Å) [RhTe₆ octahedron, angles 84 to 101°]", "Te1": "1 Rh at 2.70 Å and 3 Pd (1 at 2.71, 1 at 2.72 and 1 at 2.75 Å)", "Te2": "1 Rh at 2.65 Å and 3 Pd (1 at 2.71, 1 at 2.73 and 1 at 2.78 Å)"}, "shortest_distances_of_other_pairs_Å": {"Pd–Pd": 3.47, "Pd–Rh": 3.5}, "lowest_mixture_of_other_formulas": [{"formula": "Pd2RhTe6", "space_group": "P-31m", "share_of_atoms": 0.675, "formation_energy_eV_per_atom": -0.384, "structure_is_by_analogy": true}, {"formula": "Pd3Te2", "space_group": "R32", "share_of_atoms": 0.25, "formation_energy_eV_per_atom": -0.398, "structure_is_from": "OQMD"}, {"formula": "RhTe2", "space_group": "C2/m", "share_of_atoms": 0.075, "formation_energy_eV_per_atom": -0.469, "structure_is_by_analogy": true}], "energy_above_that_mixture_meV_per_atom": 65}, "notes_on_the_results": {"notes": ["Through its 6 Te, Pd1 shares a face with 1 Pd, edges with 3 Rh, and corners with 9 Pd (Pd–Te–Pd 119 to 133°). Through its 6 Te, Pd2 shares a face with 1 Pd, edges with 3 Pd, and corners with 3 Pd (Pd–Te–Pd 119°) and 6 Rh. Through its 6 Te, Pd3 shares a face with 1 Rh, edges with 3 Pd, and corners with 6 Pd (Pd–Te–Pd 130 to 133°) and 3 Rh. Through its 6 Te, Rh shares a face with 1 Pd, edges with 3 Pd, and corners with 9 Pd.", "The RhTe₂ in the mixture lies 37 meV per atom below a measured form, which is in space group Pa-3 (COD 4124648).", "No lower state came from starting with parallel or opposed spins."]}, "run_times": {"relaxation_and_ground_state": ["The learned potential PET-MAD, first guess at the structure, which DFT may not use (10 atoms): 11 s on 4 vCPUs (Intel Xeon).", "r²SCAN single point, 10 runs (10 atoms): from 13 s (128 k-points, light settings) to 71 s (5×5×5 k-mesh, spin-polarised, light settings) on 4 vCPUs, summing to 4.9 min.", "r²SCAN single point, 2 runs (20 atoms, 64 k-points, spin-polarised, light settings): 45 to 47 s each on 16 vCPUs (AMD EPYC).", "r²SCAN relaxation (10 atoms, 162 k-points, 7 steps): 24 s on 16 vCPUs (AMD EPYC).", "r²SCAN single point with band energies (10 atoms, 6×6×6 k-mesh, bands at 172 k-points): 26 s on 16 vCPUs (AMD EPYC).", "r²SCAN single point with density of states (10 atoms, 98 k-points, 784-point k-mesh for the density of states): 15 s on 16 vCPUs (AMD EPYC).", "r²SCAN+SOC single point with density of states (10 atoms, 98 k-points, 784-point k-mesh for the density of states): 57 s on 16 vCPUs (AMD EPYC).", "Together these used 77 vCPU-minutes."]}}